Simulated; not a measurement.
{"formula": "MnSO4", "space_group": "Pnma", "property": "electric field gradients and quadrupole couplings", "method": {"name": "r²SCAN+U (U = 1.7 eV on Mn)", "program": "dft", "known_error": "In our tests on 74 crystals, none a known magnet or with a U, 83 quadrupole couplings lay typically 10% from the measured ones, but small ones can be far off, and in four salts with nearly degenerate d orbitals Fe's Mössbauer splittings were mostly 1.6 to 3 times too large."}, "notes": ["The gradients are for atoms at rest. Vzz is the tensor's principal value of largest size. A coupling is the size of eQVzz/h, for the isotope's tabulated quadrupole moment Q (Stone, IAEA, INDC(NDS)-0833, 2021). A site's number counts its element's sites in the structure's order.", "The gradients are those of the magnetic state, whose order, uneven filling of the orbitals or slight distortion can give a site a gradient or an asymmetry that the structure's symmetry forbids. Where it makes a site's atoms differ, the largest is given. An NQR line leaves out the hyperfine field of that order, which would split it.", "The remaining notes are on the crystal's structure and ground state.", "In our tests on oxides of divalent Mn or Ni, the gap in r²SCAN with a U was mostly too narrow, by up to 1.8 eV.", "r²SCAN+U can choose the wrong magnetic order, or give one to a crystal that really has none."], "caution": "Some of these results are doubtful; see the notes after them.", "structure": {"cell": {"a": 8.852, "b": 6.98, "c": 4.832}, "sites": [["Mn", "4a", 0, 0, 0], ["S", "4c", 0.1796, 0.25, 0.4838], ["O", "4c", 0.1264, 0.25, 0.7759], ["O", "4c", 0.349, 0.25, 0.4734], ["O", "8d", 0.1272, 0.0747, 0.3469]], "relaxed_in": "r²SCAN+U (U = 1.7 eV on Mn)", "starting_structure": "a calculated one from the Open Quantum Materials Database"}, "values": {"sites": {"Mn": {"Vzz_1e21_V_per_m2": 5.5, "asymmetry": 0.87, "Vzz_axis": "at 86° to its shortest bond (to O)", "isotope": "55Mn", "quadrupole_coupling_size_MHz": 43.9, "highest_NQR_line_MHz": 11.9}, "S": {"Vzz_1e21_V_per_m2": 0.92, "asymmetry": 0.29, "isotope": "33S", "quadrupole_coupling_size_MHz": 1.54, "highest_NQR_line_MHz": 0.78}, "O1": {"Vzz_1e21_V_per_m2": 14.1, "asymmetry": 0.23, "isotope": "17O", "quadrupole_coupling_size_MHz": 8.72, "highest_NQR_line_MHz": 2.59}, "O2": {"Vzz_1e21_V_per_m2": 14.3, "asymmetry": 0.31, "isotope": "17O", "quadrupole_coupling_size_MHz": 8.86, "highest_NQR_line_MHz": 2.61}, "O3": {"Vzz_1e21_V_per_m2": 13.9, "asymmetry": 0.19, "isotope": "17O", "quadrupole_coupling_size_MHz": 8.58, "highest_NQR_line_MHz": 2.56}}}, "ground_state": {"method": "r²SCAN+U", "program": "dft", "energy_above_hull_meV_per_atom": 0, "magnetic_order": "antiferromagnetic"}, "notes_on_the_results": {"notes": ["By Löwdin's projections, Mn's d orbitals hold 5.18 electrons, and dxy + dx²−y² − (dxz + dyz)/2 − dz² is +0.03, with z along the axis of Vzz. These counts move charge from anions to cations, so they compare only between sites with like neighbours, and to about 0.03 electron. A positive imbalance makes Vzz more positive, but uneven p orbitals, which aren't counted, often outweigh it.", "Where the asymmetry is near 1, Vzz's sign and axis say little.", "The remaining notes are on the crystal's structure and ground state.", "In rougher runs, whose k-points may differ, another magnetic order has nearly the lowest one's energy, and a gap in r²SCAN+U that is about 0.4 eV narrower."]}, "run_times": {"this_property": ["r²SCAN+U single point with electric field gradients (24 atoms, 144 k-points, spin-polarised): 28 s on 16 vCPUs (AMD EPYC).", "r²SCAN+U single point (24 atoms, 144 k-points, spin-polarised): 40 s on 16 vCPUs (AMD EPYC).", "Together these used 18 vCPU-minutes."]}}